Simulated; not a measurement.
{"material": "amorphous SiO₂/largely crystalline HfO₂ with an oxide layer of 50% Sn and 50% Zr", "family": "dipole layers between amorphous silica and largely crystalline hafnia", "design": {"dopant": "Zr", "codopant": "Sn", "share": 50}, "added_cations_1e14_per_cm2": {"Sn": 3.63, "Zr": 3.63}, "method": "Learned potentials made this structure. NEP89 quenched the two films, and PET-MAD relaxed them, and then, with every mass set to 25 u, melted the middle of the stack at 5000 K, held it at 3200 K for 4.5 ps, cooled it to 1400 K in 9 ps and then to 100 K, and relaxed it. r²SCAN at 500 eV (PAW, Γ point, dipole correction) then relaxed it for up to 12 steps, towards 0.12 eV/Å. Atoms tagged 0 stayed where the potentials put them, and those tagged 2 moved as one body. The undoped stacks' and crystalline oxides' values were calculated beforehand in the DFT code, with the same PAW files. A threshold shift is the vacuum step of a blank, which is the same stack with a layer of HfO₂, less this stack's.", "check_against_measurements": "This method missed its check: for six elements, differences between mean shifts were 0.32 V off, where 0.25 was allowed and predicting no change gives 0.44. That supports a large change's direction, and not its size. The other quantities are unchecked. No measured shift was compared for Sn. No measured shift was compared for Zr.", "limits": "There is no silicon channel, gate metal or fixed charge, and the layer was put at the interface by hand. The potentials have no explicit long-range electrostatics. PET-MAD's energies favour large dipoles more than r²SCAN's do, so it probably exaggerates differences between layers. The slab's free faces can set its gap. The melt's height is fixed by an assumed volume for each oxide, which the added thickness mostly repeats.", "note": "This is one small glass. Its step scatters from glass to glass by 0.6 to 1.2 V, depending on the layer, so only the mean of many is a prediction. A state's shares are as the DFT code divides it among the atoms, and another division would give other shares.", "zero_of_the_shifts": "The blank only adds HfO₂ to HfO₂, which should shift nothing, yet its vacuum step lies 0.26 ± 0.05 V from that of the stack with no layer, for an unknown cause. So the zero of these shifts is unsure by about that much, and those from the blank were mostly more negative than the measured ones. This layer's mean shift is negative from the blank and positive from the stack with no layer, so the calculation doesn't show which way it moves a threshold.", "threshold_shift_of_all_cells_V": {"mean": -0.092, "standard_error": 0.066, "cells": 121, "mean_from_the_stack_with_no_layer": 0.193}, "left_out_of_the_mean_because": "the gap was under 0.2 eV", "r2SCAN": {"vacuum_step_hafnia_less_silica_eV": -1.759, "slab_gap_eV": 0.003, "highest_filled_state_shares": {"O": 0.96, "Si": 0.02, "Hf": 0.01, "Zr": 0.0, "Sn": 0.0}, "lowest_empty_state_shares": {"O": 0.96, "Si": 0.01, "Hf": 0.02, "Zr": 0.0, "Sn": 0.0}, "threshold_shift_V": -0.244, "largest_force_left_eV_per_angstrom": 0.106, "dopants": {"Sn": {"effective_coordination_number": 4.44, "oxygen_bond_angstrom": 2.038, "share_of_its_oxygens_on_Si": 0.5, "share_of_its_oxygens_on_Hf": 0.39}, "Zr": {"effective_coordination_number": 4.98, "oxygen_bond_angstrom": 2.064, "share_of_its_oxygens_on_Si": 0.67, "share_of_its_oxygens_on_Hf": 0.38}}, "Si_O_Si_bridges": 36, "oxygens_on_one_Si": 24, "O_O_bonds": 0}, "structure_from_the_learned_potentials": {"cell_angstrom": [10.5, 10.5, 30.0], "elements": "O O Si O Si Si Si O O O O Si O O O O O O O Si O Si O Si O Si Si O O Si O Si O O O O O Si O O Si O Si Si O O Si O O O O Si Si O O O Si O Si O O O O O O O O Si O Si Si O Hf O O Hf O Hf O O Hf O Hf O O O O O Hf Hf O O Hf O O O O Hf O O Hf O O O O O O O Hf Hf O O O O Hf O Hf O Hf Hf O O Hf Hf Hf O O Hf O O Hf O Hf O O O O Hf O Hf O O O O O O O Zr Zr O Sn O O O O O O O O Zr Zr Sn Sn O O O Sn O", "tags": "011100011011011010010101011011011011110001000101111110110001100010011101221111111222212112211211212112111122122121222221122211212222211122112121111111111111111111111111", "positions_angstrom": [[1.367, 3.552, 9.216], [0.318, 7.86, 13.899], [5.647, 4.001, 10.434], [9.26, 5.936, 11.991], [2.68, 0.043, 7.421], [1.785, 3.06, 7.72], [7.221, 2.867, 6.104], [4.907, 8.876, 13.315], [7.125, 8.043, 11.174], [1.906, 1.447, 7.653], [6.252, 10.45, 11.42], [3.662, 8.274, 12.442], [5.672, 4.278, 8.808], [7.256, 9.078, 14.416], [5.645, 2.403, 10.72], [3.459, 10.0, 8.767], [4.717, 2.73, 17.039], [0.466, 3.497, 6.794], [2.461, 7.602, 8.746], [3.184, 2.516, 17.488], [6.526, 1.433, 5.703], [8.632, 6.034, 16.398], [8.234, 2.994, 7.457], [7.416, 9.579, 10.741], [9.153, 5.465, 6.727], [2.584, 5.038, 16.212], [5.9, 8.064, 14.304], [6.089, 9.77, 6.937], [6.81, 1.731, 13.118], [5.694, 1.35, 11.942], [8.081, 5.749, 9.045], [10.445, 10.37, 10.622], [8.91, 10.004, 11.035], [5.876, 3.805, 6.317], [0.122, 1.334, 9.896], [10.499, 6.407, 19.743], [4.522, 4.833, 11.211], [0.86, 2.656, 10.494], [10.291, 7.312, 8.04], [7.688, 7.738, 7.515], [4.943, 3.433, 7.628], [8.682, 3.691, 13.414], [8.811, 6.591, 7.848], [9.366, 3.856, 6.574], [3.839, 0.305, 6.273], [4.01, 8.224, 10.853], [5.399, 0.698, 6.67], [2.136, 2.353, 11.428], [2.023, 1.418, 14.002], [2.205, 3.462, 16.534], [0.493, 0.13, 12.073], [0.413, 6.301, 14.312], [9.772, 4.483, 12.486], [5.242, 8.067, 8.727], [10.258, 3.529, 11.304], [9.385, 6.221, 14.964], [3.756, 8.474, 9.298], [8.5, 3.417, 5.185], [6.584, 8.789, 8.105], [4.243, 1.279, 12.6], [0.544, 4.996, 13.364], [1.533, 9.385, 7.124], [3.312, 3.668, 7.418], [7.314, 9.8, 9.154], [1.485, 5.954, 15.476], [0.505, 9.265, 9.517], [5.182, 1.82, 7.86], [7.328, 3.041, 13.983], [10.036, 9.116, 19.164], [2.874, 2.168, 12.877], [1.046, 8.33, 8.303], [7.508, 2.326, 15.438], [8.456, 9.555, 23.281], [4.958, 0.49, 24.808], [6.867, 9.091, 18.969], [6.04, 7.554, 17.677], [9.965, 3.658, 18.936], [6.759, 2.792, 20.603], [8.405, 9.324, 21.122], [5.122, 9.234, 21.23], [10.414, 2.883, 20.701], [10.204, 5.423, 22.999], [1.452, 4.304, 23.285], [3.206, 0.167, 22.996], [3.204, 5.414, 22.99], [5.244, 8.055, 15.828], [10.206, 0.172, 22.988], [9.689, 5.771, 17.572], [3.938, 5.379, 19.527], [6.706, 6.89, 24.381], [1.454, 0.489, 24.809], [1.382, 9.089, 21.062], [0.992, 7.042, 18.113], [1.452, 2.931, 24.759], [5.202, 1.596, 20.656], [10.301, 1.02, 18.428], [4.951, 2.932, 24.763], [8.619, 5.273, 19.479], [3.204, 2.888, 22.803], [4.412, 8.545, 18.302], [10.006, 7.979, 20.83], [8.453, 5.742, 24.815], [3.206, 0.156, 19.924], [1.429, 4.004, 21.196], [2.562, 6.744, 19.925], [0.034, 8.088, 16.716], [10.205, 8.146, 22.802], [6.705, 8.144, 22.798], [6.97, 0.378, 15.43], [10.206, 6.893, 24.387], [4.955, 5.741, 24.804], [5.048, 6.885, 20.282], [10.206, 2.896, 22.801], [2.508, 5.706, 17.698], [3.206, 6.887, 24.378], [3.205, 8.14, 22.794], [10.207, 1.639, 24.383], [6.707, 0.171, 22.991], [6.706, 1.637, 24.386], [3.345, 2.126, 20.77], [7.326, 6.675, 18.956], [8.456, 0.489, 24.809], [1.455, 9.554, 23.28], [3.206, 1.637, 24.387], [6.766, 7.923, 20.688], [4.711, 4.14, 21.029], [8.455, 8.184, 24.754], [3.506, 8.558, 20.233], [4.954, 8.182, 24.752], [8.457, 2.931, 24.756], [4.955, 4.299, 23.284], [6.706, 5.419, 22.993], [8.456, 4.306, 23.286], [7.03, 3.962, 19.069], [6.1, 6.581, 13.724], [8.564, 3.99, 21.191], [1.458, 8.183, 24.753], [4.957, 9.553, 23.28], [3.341, 6.782, 12.994], [8.442, 10.346, 18.967], [1.457, 5.742, 24.81], [8.167, 1.458, 20.104], [6.7, 2.892, 22.805], [3.302, 3.618, 13.413], [5.148, 5.658, 17.811], [2.64, 1.004, 17.448], [3.128, 3.174, 19.01], [5.726, 4.267, 16.362], [4.481, 5.203, 13.206], [4.021, 5.13, 15.483], [1.267, 10.437, 19.306], [7.624, 4.812, 16.407], [10.009, 10.345, 14.777], [8.096, 10.389, 16.932], [8.4, 6.694, 21.126], [7.001, 4.486, 11.198], [2.442, 9.236, 12.509], [5.2, 0.251, 16.076], [7.813, 7.446, 16.473], [9.349, 8.608, 15.298], [3.58, 9.716, 16.753], [10.11, 2.636, 17.1], [1.274, 10.08, 13.811], [2.379, 9.337, 15.369], [6.054, 4.008, 14.23], [2.036, 8.849, 18.319], [7.729, 6.249, 10.89], [1.244, 1.414, 20.734]]}, "structure_after_r2SCAN": {"cell_angstrom": [10.5, 10.5, 30.0], "elements": "O O Si O Si Si Si O O O O Si O O O O O O O Si O Si O Si O Si Si O O Si O Si O O O O O Si O O Si O Si Si O O Si O O O O Si Si O O O Si O Si O O O O O O O O Si O Si Si O Hf O O Hf O Hf O O Hf O Hf O O O O O Hf Hf O O Hf O O O O Hf O O Hf O O O O O O O Hf Hf O O O O Hf O Hf O Hf Hf O O Hf Hf Hf O O Hf O O Hf O Hf O O O O Hf O Hf O O O O O O O Zr Zr O Sn O O O O O O O O Zr Zr Sn Sn O O O Sn O", "tags": "011100011011011010010101011011011011110001000101111110110001100010011101221111111222212112211211212112111122122121222221122211212222211122112121111111111111111111111111", "positions_angstrom": [[1.367, 3.552, 9.216], [0.602, 7.935, 14.073], [5.665, 4.075, 10.444], [9.48, 5.992, 11.94], [2.68, 0.043, 7.421], [1.785, 3.06, 7.72], [7.221, 2.867, 6.104], [5.071, 8.862, 13.372], [7.346, 8.105, 11.231], [1.906, 1.447, 7.653], [6.281, 10.489, 11.434], [3.793, 8.357, 12.485], [5.672, 4.278, 8.808], [7.357, 9.112, 14.551], [5.683, 2.477, 10.725], [3.459, 10.0, 8.767], [5.064, 2.844, 17.011], [0.466, 3.497, 6.794], [2.461, 7.602, 8.746], [3.608, 2.595, 17.643], [6.526, 1.433, 5.703], [8.842, 6.048, 16.518], [8.234, 2.994, 7.457], [7.472, 9.654, 10.746], [9.153, 5.465, 6.727], [2.84, 5.166, 16.452], [5.995, 8.114, 14.492], [6.089, 9.77, 6.937], [7.069, 1.85, 12.953], [5.826, 1.442, 11.95], [8.081, 5.749, 9.045], [10.519, 10.305, 10.663], [8.933, 10.264, 11.009], [5.876, 3.805, 6.317], [0.389, 1.3, 10.193], [11.134, 6.473, 19.766], [4.524, 4.872, 11.256], [1.082, 2.707, 10.581], [10.291, 7.312, 8.04], [7.688, 7.738, 7.515], [4.943, 3.433, 7.628], [8.837, 3.85, 13.431], [8.811, 6.591, 7.848], [9.366, 3.856, 6.574], [3.839, 0.305, 6.273], [3.973, 8.291, 10.878], [5.399, 0.698, 6.67], [2.435, 2.423, 11.406], [1.977, 1.504, 13.885], [2.513, 3.572, 16.829], [0.587, -0.602, 12.107], [0.646, 6.378, 14.483], [9.997, 4.589, 12.561], [5.242, 8.067, 8.727], [10.54, 3.573, 11.462], [9.591, 6.332, 15.08], [3.756, 8.474, 9.298], [8.5, 3.417, 5.185], [6.584, 8.789, 8.105], [4.453, 1.429, 12.781], [0.728, 5.11, 13.503], [1.533, 9.385, 7.124], [3.312, 3.668, 7.418], [7.314, 9.8, 9.154], [1.629, 6.025, 15.749], [0.505, 9.265, 9.517], [5.182, 1.82, 7.86], [7.481, 3.121, 13.888], [10.613, 9.072, 19.28], [3.029, 2.249, 12.924], [1.046, 8.33, 8.303], [7.616, 2.43, 15.359], [9.123, 9.53, 23.458], [5.625, 0.466, 24.985], [7.454, 9.036, 19.118], [6.352, 7.547, 17.941], [10.6, 3.704, 19.079], [7.327, 2.795, 20.795], [9.06, 9.299, 21.282], [5.754, 9.174, 21.386], [11.093, 3.024, 20.891], [10.871, 5.398, 23.176], [2.119, 4.279, 23.462], [3.873, 0.142, 23.174], [3.872, 5.39, 23.167], [5.368, 8.153, 16.029], [10.873, 0.148, 23.166], [9.965, 5.835, 17.649], [4.486, 5.343, 19.713], [7.373, 6.866, 24.558], [2.121, 0.464, 24.986], [2.008, 9.104, 21.176], [1.206, 7.257, 18.016], [2.118, 2.907, 24.936], [5.741, 1.626, 20.904], [10.794, 0.951, 18.389], [5.618, 2.908, 24.94], [9.194, 5.281, 19.631], [3.871, 2.864, 22.98], [4.878, 8.769, 18.498], [10.673, 7.977, 20.987], [9.12, 5.718, 24.992], [3.726, 0.206, 20.078], [2.198, 3.997, 21.341], [3.327, 6.746, 20.38], [0.092, 8.304, 16.78], [10.872, 8.121, 22.979], [7.372, 8.119, 22.975], [7.264, 0.476, 15.52], [10.873, 6.868, 24.564], [5.622, 5.717, 24.981], [5.739, 6.94, 20.118], [10.873, 2.872, 22.978], [2.845, 5.926, 17.883], [3.873, 6.863, 24.555], [3.872, 8.116, 22.971], [10.874, 1.615, 24.56], [7.374, 0.147, 23.168], [7.373, 1.613, 24.564], [3.89, 2.128, 20.95], [7.832, 6.649, 19.076], [9.124, 0.465, 24.986], [2.122, 9.53, 23.457], [3.873, 1.613, 24.564], [7.432, 7.946, 20.858], [5.391, 4.206, 21.173], [9.122, 8.16, 24.932], [4.084, 8.65, 20.439], [5.622, 8.158, 24.929], [9.124, 2.906, 24.934], [5.622, 4.275, 23.461], [7.373, 5.394, 23.17], [9.123, 4.282, 23.464], [7.621, 4.035, 19.295], [6.156, 6.606, 13.97], [9.207, 3.947, 21.347], [2.124, 8.158, 24.93], [5.624, 9.529, 23.458], [3.382, 6.899, 13.047], [8.987, 10.325, 18.965], [2.124, 5.717, 24.988], [8.548, 1.412, 20.04], [7.367, 2.868, 22.983], [3.358, 3.706, 13.53], [5.527, 5.631, 17.866], [3.081, 1.076, 17.628], [3.724, 3.213, 19.172], [5.977, 4.374, 16.237], [4.529, 5.269, 13.234], [4.174, 5.238, 15.556], [1.807, 10.48, 19.358], [7.899, 4.787, 16.438], [10.03, 10.374, 14.696], [8.397, 10.429, 16.996], [9.051, 6.675, 21.229], [6.992, 4.619, 11.238], [2.8, 9.594, 12.68], [5.488, 0.354, 16.123], [7.959, 7.425, 16.575], [9.418, 8.621, 15.32], [3.966, 9.723, 16.815], [10.564, 2.693, 17.254], [1.393, 10.108, 13.982], [2.604, 9.536, 15.478], [6.172, 4.062, 14.116], [2.454, 8.876, 18.292], [7.897, 6.285, 10.896], [1.721, 1.436, 20.773]]}, "run_times": ["melt and quench of 2 cells with the learned potential PET-MAD, 64 runs (168 atoms): 2,034 to 7,077 s each on 4 vCPUs (AMD EPYC, Intel Xeon).", "r²SCAN relaxation, 127 runs (168 atoms): 129 to 1,223 s each on 16 vCPUs (AMD EPYC, Intel Xeon).", "HSE06 single point, 4 runs (168 atoms): 592 to 696 s each on 16 vCPUs (AMD EPYC, Intel Xeon)."]}